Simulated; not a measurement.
{"material": "I4₁/amd Mo₂N(101) on R-3 Pd₂₀Te₇(11-20)", "family": "joints between two conductors", "design": {"substrate": "Pd20Te7", "film": "Mo2N", "fit": 1}, "method": "One abrupt interface between two stoichiometric slabs in vacuum, at 0 K, with the film strained to the substrate. Indices are on the axes of each space group's standard setting. Each crystal was relaxed beforehand in r²SCAN+rVV10 in VASP. The learned potential PET-MAD ranked its faces and endings, and with D3 chose the arrangement, and but for magnetic metals and some other magnets set the film's thinning and inner displacements and each slab's far face, which DFT holds as they are. r²SCAN+rVV10 in our DFT code (PAW, 480 eV, dipole correction) relaxed up to 6 Å on each side of the interface, and the same atoms of each slab alone, for up to three pairs of endings. The values are those of the pair with the highest work of separation less the cost of its two cuts, which is the potential's less what the bare slabs gain in DFT.", "check_against_measurements": {"summary": "The works were compared with published values for 30 pairs. The 6 pairs of solid elements, whose values rest on estimated surface energies, were 0.27 J/m² off (root mean square), but the 24 of a metal on a carbide, nitride or boride, mostly measured as liquid drops and then raised by 28% (the median by which the solid metals' calculated surface energies exceed their liquids' measured surface tensions), were 1.3 J/m² too high on average, and their differences hardly beat predicting none (1.15 against 1.26 J/m²). The work functions of 41 faces, nearly all of elements, were 0.31 eV off, and 0.11 eV too low on average. Works between other compounds, and the distance, are unchecked. About a fifth of the library was added after this comparison: most of its magnets, ordered alloys and semimetals, every crystal of over 24 atoms, and those with Pr, Nd or a noble gas.", "properties": {"work of separation": {"bar": "missed, with an error in a change of 1.18 J/m², against a bar of 0.45 and 1.44 for predicting no change", "least_change_taken_as_resolved": "1.45 J/m²"}, "contact potential": {"bar": "missed, with an error in a change of 0.41 eV, against a bar of 0.30 and 0.82 for predicting no change", "least_change_taken_as_resolved": "0.45 eV"}}}, "warnings": ["Only those faces of Pd₂₀Te₇ that have small cells were tried, so it may have one of lower energy.", "Nothing tests how far the two crystals would react in time, or whether this interface could be grown. Other faces, endings or oxygen contents can give very different values."], "caution": "Some of these results are doubtful; see the notes after them.", "substrate": {"formula": "Pd20Te7", "space_group": "R-3", "lattice_lengths_A": [11.879, 11.879, 11.262], "face": "(11-20)", "cells_in_the_ending": 1, "outer_planes_before_relaxing": "Pd₂Te, Pd₃ at 0.6 Å, PdTe at 0.9 Å, Pd at 1.2 Å", "on_the_relaxed_bare_face": "each element's outermost atom lies at a depth of 0.0 Å for Te and 0.3 Å for Pd", "bare_work_function_eV": 4.9}, "film": {"formula": "Mo2N", "space_group": "I4_1/amd", "lattice_lengths_A": [4.255, 4.255, 7.913], "face": "(101)", "cells_in_the_ending": 1, "outer_planes_before_relaxing": "Mo, Mo at 0.8 Å, MoN at 1.8 Å, MoN at 2.8 Å", "on_the_relaxed_bare_face": "each element's outermost atom lies at a depth of 0.0 Å for Mo and 1.1 Å for N", "note": "The lattice lengths are the unstrained crystal's, and the bare levels the strained film's.", "bare_work_function_eV": 3.62}, "fit": "4 cells of Mo₂N(101) on 1 of Pd₂₀Te₇(11-20), with [1-3-1] along [1-10-1], in 77.2 Å² and 150 atoms; the film is strained by +4.2% and −3.1% in the plane and −1.1% along its normal", "values": {"work_of_separation_J_per_m2": 4.12, "shortest_distance_across_A": 2.67, "contact_potential_eV": -1.28}, "standard_errors": {"work_of_separation_J_per_m2": 0.06, "contact_potential_eV": 0.08, "shortest_distance_across_A": 0.03}, "definitions": {"work_of_separation_J_per_m2": "The energy to part the interface into two relaxed slabs, with the film still strained.", "shortest_distance_across_A": "The shortest distance between an atom of the substrate and one of the film.", "contact_potential_eV": "The film's work function less the substrate's, on the bare faces that join.", "standard_errors": "Rough allowances for tied endings, a field in a slab, charge in r²SCAN's bands or a semimetal's gap on the k-mesh. They aren't statistical, and leave out the method's own error."}, "search": ["the learned potential PET-MAD, with D3's dispersion, relaxed 126 placings of 9 pairs of endings, and has a work of separation of 4.24 J/m² for this one", "Pd₂₀Te₇ ends, before relaxing and in one cell of its face, in Pd₂Te, Pd₃ at 0.6 Å, PdTe at 0.9 Å, Pd at 1.2 Å", "Mo₂N ends, before relaxing and in one cell of its face, in Mo, Mo at 0.8 Å, MoN at 1.8 Å, MoN at 2.8 Å"], "other_endings": ["in the same DFT with Pd₂₀Te₇ ending in Pd₂Te, Pd₂Te at 1.0 Å, Pd₃ at 1.4 Å, PdTe at 1.8 Å, which ranks 0.14 J/m² behind: contact potential −1.11 eV and work of separation 4.00 J/m², with a bare work function of 4.73 eV for Pd₂₀Te₇ and Mo–Pd nearest across (its joined cell's furthest atom, of Pd, moved 2.38 Å; less sure, for a rearranged joined cell and a slab that may have changed form)", "in the same DFT with Pd₂₀Te₇ ending in Pd₂Te, Pd₂Te at 0.7 Å, Pd₂Te at 1.6 Å, Pd₃ at 2.1 Å, which ranks 0.40 J/m² behind: contact potential −1.14 eV and work of separation 3.72 J/m², with a bare work function of 4.75 eV for Pd₂₀Te₇ and Mo–Pd nearest across (its joined cell's furthest atom, of Pd, moved 2.48 Å; less sure, for a rearranged joined cell and a slab that may have changed form)", "another pair of endings ties with the first, in this ranking or in the potential's alone, so its values could have come first"], "bonding": "shortest distance across 2.67 Å (Mo–Pd, the film's atom first); contacts within 1.17 times their covalent radii and 0.7 Å of both atoms' shortest: Mo–Pd 41.4 per nm² at 2.67–3.08 Å, Mo–Te 10.4 per nm² at 2.68–3.10 Å", "structure": {"cell_A": [[7.819, 0.0, 0.0], [-2.411, 9.879, 0.0], [0.0, 0.0, 40.32]], "symbols": "Te Pd Pd Pd Pd Te Pd Pd Te Pd Pd Pd Te Pd Pd Pd Pd Te Pd Pd Te Pd Pd Pd Te Pd Pd Te Pd Pd Pd Pd Te Pd Pd Te Pd Pd Pd Te Pd Pd Pd Pd Te Pd Pd Te Pd Pd Pd Te Pd Pd Mo N N Mo Mo Mo Mo N N Mo Mo Mo Mo N N Mo Mo Mo Mo N N Mo Mo Mo Mo N N Mo Mo Mo Mo N N Mo Mo Mo Mo N N Mo Mo Mo Mo N N Mo Mo Mo Mo N N Mo Mo Mo Mo N N Mo Mo Mo Mo N N Mo Mo Mo Mo N N Mo Mo Mo Mo N N Mo Mo Mo Mo N N Mo Mo Mo Mo N N Mo Mo Mo Mo N N Mo Mo Mo", "substrate_atoms": 54, "positions_from_the_learned_potential_A": [[1.38, 3.32, 7.14], [3.03, 5.22, 7.82], [-0.07, 1.16, 7.6], [6.84, 3.92, 8.07], [1.65, 9.19, 8.13], [5.19, 1.67, 7.89], [0.27, 6.45, 8.72], [5.27, 6.49, 8.88], [-1.08, 8.84, 8.49], [2.31, 1.48, 9.0], [4.26, 9.23, 9.41], [4.47, 3.68, 9.49], [2.72, 7.1, 9.52], [1.43, 4.11, 9.77], [-0.43, 2.03, 10.1], [0.65, 8.72, 10.55], [4.66, 1.04, 10.48], [-1.16, 4.96, 10.57], [-1.82, 7.75, 11.27], [4.0, 5.61, 11.48], [2.87, 2.91, 11.56], [1.16, 6.12, 11.76], [1.53, 0.72, 11.88], [3.18, 8.27, 11.95], [6.65, 0.82, 12.19], [0.32, 3.4, 12.4], [5.31, 3.26, 12.43], [0.17, 8.22, 13.09], [4.08, 0.53, 13.21], [-1.22, 5.66, 13.29], [5.54, 9.04, 13.75], [2.53, 4.34, 13.83], [4.22, 6.55, 13.89], [1.53, 1.66, 14.7], [6.53, 1.67, 14.66], [0.02, 4.07, 15.19], [1.0, 6.5, 14.8], [5.04, 4.02, 15.03], [3.16, 8.72, 15.07], [4.02, 1.62, 15.62], [-1.05, 8.05, 15.95], [5.96, 5.6, 17.01], [2.57, 3.33, 16.87], [3.24, 5.95, 16.18], [-0.06, 0.31, 16.59], [0.51, 2.54, 18.53], [5.1, 0.14, 18.57], [1.44, 8.11, 16.94], [2.42, 0.52, 17.58], [0.81, 5.31, 17.55], [5.6, 2.75, 17.59], [3.84, 5.04, 18.54], [-0.67, 7.53, 18.63], [4.4, 7.94, 17.66], [0.1, 6.58, 32.91], [6.27, 5.33, 33.18], [-1.06, 8.1, 32.31], [5.18, 6.77, 32.15], [-0.96, 4.58, 31.33], [-0.37, 7.2, 30.4], [1.49, 4.8, 29.48], [-0.33, 3.78, 29.43], [0.31, 6.31, 28.55], [6.31, 5.3, 28.52], [-0.86, 7.83, 27.66], [0.9, 5.56, 26.62], [6.06, 5.62, 25.75], [-0.27, 7.08, 25.76], [1.59, 4.65, 24.81], [-0.23, 3.64, 24.82], [0.42, 6.18, 23.97], [5.43, 6.43, 22.92], [-0.56, 4.07, 22.1], [0.97, 5.46, 22.01], [6.11, 5.56, 21.05], [-0.22, 7.0, 21.19], [1.49, 4.63, 20.18], [-1.04, 4.63, 19.38], [1.31, 1.64, 32.91], [7.48, 0.39, 33.18], [0.15, 3.16, 32.31], [6.38, 1.83, 32.15], [-2.16, 9.52, 31.33], [0.84, 2.26, 30.4], [0.28, 9.74, 29.48], [-1.54, 8.72, 29.43], [1.51, 1.37, 28.55], [7.51, 0.36, 28.52], [0.34, 2.89, 27.66], [2.1, 0.62, 26.62], [7.27, 0.68, 25.75], [0.93, 2.14, 25.76], [0.39, 9.59, 24.81], [-1.43, 8.58, 24.82], [1.62, 1.24, 23.97], [6.67, 1.46, 22.94], [-1.78, 9.02, 22.07], [2.18, 0.52, 22.02], [7.31, 0.61, 21.04], [0.99, 2.04, 21.19], [0.37, 9.63, 20.21], [-2.18, 9.7, 19.35], [3.41, 9.05, 32.91], [1.76, 7.8, 33.18], [4.66, 0.69, 32.31], [0.67, 9.24, 32.15], [2.35, 7.05, 31.33], [2.94, 9.67, 30.4], [4.8, 7.27, 29.48], [2.98, 6.25, 29.43], [3.61, 8.78, 28.55], [1.8, 7.77, 28.52], [4.85, 0.42, 27.66], [4.2, 8.03, 26.62], [1.55, 8.09, 25.75], [3.03, 9.55, 25.76], [4.9, 7.12, 24.81], [3.08, 6.11, 24.82], [3.71, 8.64, 23.96], [0.94, 8.87, 22.93], [2.73, 6.55, 22.12], [4.25, 7.95, 22.01], [1.6, 8.02, 21.03], [3.08, 9.48, 21.17], [4.9, 7.14, 20.25], [2.21, 7.17, 19.31], [4.62, 4.11, 32.91], [2.97, 2.86, 33.18], [3.45, 5.63, 32.31], [1.87, 4.3, 32.15], [3.56, 2.11, 31.33], [4.14, 4.73, 30.4], [6.0, 2.33, 29.48], [4.18, 1.31, 29.43], [4.82, 3.84, 28.55], [3.0, 2.83, 28.52], [3.65, 5.36, 27.66], [5.41, 3.09, 26.62], [2.75, 3.15, 25.75], [4.24, 4.61, 25.76], [6.11, 2.18, 24.81], [4.28, 1.17, 24.82], [4.92, 3.71, 23.97], [2.14, 3.95, 22.94], [3.94, 1.61, 22.1], [5.49, 2.98, 22.05], [2.78, 3.09, 21.05], [4.3, 4.51, 21.22], [6.06, 2.19, 20.24], [3.5, 2.22, 19.39]], "relaxed_positions_A": [[1.38, 3.32, 7.14], [3.03, 5.22, 7.82], [-0.07, 1.16, 7.6], [6.84, 3.92, 8.07], [1.65, 9.19, 8.13], [5.19, 1.67, 7.89], [0.27, 6.45, 8.72], [5.27, 6.49, 8.88], [-1.08, 8.84, 8.49], [2.31, 1.48, 9.0], [4.26, 9.23, 9.41], [4.47, 3.68, 9.49], [2.72, 7.1, 9.52], [1.43, 4.11, 9.77], [-0.43, 2.03, 10.1], [0.65, 8.72, 10.55], [4.66, 1.04, 10.48], [-1.16, 4.96, 10.57], [-1.82, 7.75, 11.27], [4.0, 5.61, 11.48], [2.87, 2.91, 11.56], [1.16, 6.12, 11.76], [1.53, 0.72, 11.88], [3.18, 8.27, 11.95], [6.65, 0.82, 12.19], [0.32, 3.4, 12.4], [5.31, 3.26, 12.43], [0.17, 8.22, 13.09], [4.07, 0.56, 13.19], [-1.23, 5.69, 13.32], [5.51, 8.99, 13.74], [2.52, 4.35, 13.83], [4.19, 6.53, 13.91], [1.49, 1.65, 14.68], [6.48, 1.67, 14.65], [0.01, 4.06, 15.15], [1.0, 6.51, 14.83], [5.05, 4.04, 15.05], [3.08, 8.69, 15.01], [3.99, 1.63, 15.62], [-1.14, 8.03, 16.0], [5.87, 5.62, 17.1], [2.5, 3.29, 16.9], [3.22, 5.9, 16.24], [-0.11, 0.34, 16.6], [0.44, 2.55, 18.61], [5.02, 0.17, 18.64], [1.37, 8.12, 16.95], [2.34, 0.5, 17.59], [0.73, 5.31, 17.55], [5.51, 2.81, 17.64], [3.79, 5.03, 18.61], [-0.73, 7.53, 18.7], [4.29, 8.0, 17.66], [0.09, 6.55, 32.97], [6.26, 5.31, 33.24], [-1.07, 8.07, 32.37], [5.16, 6.74, 32.21], [-0.97, 4.55, 31.39], [-0.38, 7.17, 30.46], [1.47, 4.77, 29.54], [-0.35, 3.75, 29.49], [0.29, 6.29, 28.61], [6.29, 5.27, 28.58], [-0.88, 7.8, 27.72], [0.88, 5.53, 26.67], [6.05, 5.59, 25.8], [-0.29, 7.05, 25.82], [1.58, 4.62, 24.87], [-0.24, 3.61, 24.88], [0.4, 6.16, 24.01], [5.57, 6.24, 23.09], [-0.63, 4.12, 22.17], [1.11, 5.23, 22.09], [6.03, 5.56, 21.11], [-0.11, 6.76, 21.28], [1.46, 4.62, 20.13], [-1.06, 4.63, 19.43], [1.29, 1.61, 32.97], [7.46, 0.37, 33.24], [0.13, 3.13, 32.37], [6.37, 1.8, 32.21], [-2.18, 9.49, 31.39], [0.82, 2.23, 30.46], [0.27, 9.71, 29.54], [-1.55, 8.69, 29.49], [1.5, 1.35, 28.61], [7.5, 0.33, 28.58], [0.33, 2.86, 27.72], [2.09, 0.59, 26.67], [7.25, 0.65, 25.8], [0.92, 2.11, 25.82], [0.37, 9.56, 24.87], [-1.45, 8.55, 24.88], [1.59, 1.22, 24.01], [6.77, 1.29, 23.09], [-1.85, 9.07, 22.13], [2.3, 0.3, 22.11], [7.22, 0.66, 21.08], [1.1, 1.84, 21.28], [0.34, 9.62, 20.18], [-2.26, 9.68, 19.4], [3.39, 9.02, 32.97], [1.74, 7.78, 33.24], [4.64, 0.66, 32.37], [0.65, 9.21, 32.21], [2.33, 7.02, 31.39], [2.92, 9.64, 30.46], [4.78, 7.24, 29.54], [2.96, 6.22, 29.49], [3.6, 8.76, 28.61], [1.78, 7.74, 28.58], [4.84, 0.39, 27.72], [4.19, 8.0, 26.67], [1.53, 8.06, 25.8], [3.02, 9.52, 25.82], [4.89, 7.09, 24.87], [3.06, 6.08, 24.88], [3.7, 8.63, 24.0], [1.04, 8.7, 23.06], [2.66, 6.59, 22.14], [4.41, 7.7, 22.1], [1.51, 8.05, 21.08], [3.22, 9.2, 21.24], [4.87, 7.14, 20.17], [2.11, 7.19, 19.35], [4.6, 4.08, 32.97], [2.95, 2.84, 33.24], [3.44, 5.6, 32.37], [1.86, 4.27, 32.21], [3.54, 2.08, 31.39], [4.13, 4.7, 30.46], [5.99, 2.3, 29.54], [4.17, 1.28, 29.49], [4.8, 3.82, 28.61], [2.99, 2.8, 28.58], [3.63, 5.33, 27.72], [5.39, 3.06, 26.67], [2.74, 3.12, 25.8], [4.22, 4.58, 25.82], [6.09, 2.15, 24.87], [4.27, 1.14, 24.88], [4.91, 3.69, 24.02], [2.24, 3.76, 23.09], [3.86, 1.67, 22.16], [5.62, 2.76, 22.13], [2.71, 3.11, 21.1], [4.41, 4.3, 21.34], [6.01, 2.2, 20.19], [3.39, 2.19, 19.42]], "largest_force_eV_per_A": 0.079}, "notes_on_the_results": {"warnings": ["The joined cell has rearranged, moving an atom of Pd in Pd₂₀Te₇ by 2.0 Å, and another search could end elsewhere.", "In the joined cell, through much of the slab of Pd₂₀Te₇, some distances between neighbours have changed by about 0.4 Å beyond any strain, so it may no longer have the structure that is named."]}, "run_times": ["structure search with the learned potential PET-MAD and D3 (150 atoms): 534 s on 16 vCPUs (Intel Xeon).", "r²SCAN+rVV10 relaxation of a slab in our DFT code, 7 runs (54 to 150 atoms): 72 to 720 s each on 16 vCPUs (AMD EPYC, Intel Xeon).", "r²SCAN+rVV10 single point of a slab in our DFT code, 7 runs (54 to 150 atoms): 75 to 724 s each on 16 vCPUs (AMD EPYC, Intel Xeon)."]}